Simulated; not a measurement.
{"formula": "BaCo2Si2O7", "space_group": "C2/c", "property": "refractive index and optical absorption", "method": {"name": "r²SCAN+U by independent particles, moved to HSE06's gap, without excitons, local fields, phonons or spin–orbit coupling", "program": "dft", "known_error": "We have no test on magnets, and in our tests on 54 other crystals with direct gaps over 1.2 eV, it missed the refractive index measured below the gap by 3% on average."}, "notes": ["In a magnet one shift for all transitions is crude, and those within an ion's own shell, which colour many such crystals, are missing.", "The onsets share the error of HSE06's gap. In our tests on 44 magnetic insulators of 3d metals, HSE06 missed the measured gap, mostly an edge of absorption, by 0.7 eV on average, and was usually too wide.", "The remaining notes are on the crystal's structure and ground state.", "In our tests on oxides, the gap in r²SCAN with a U missed measured ones by 0.5 eV on average, and was about as often too wide as too narrow.", "r²SCAN+U can choose the wrong magnetic order, or give one to a crystal that really has none."], "values": {"refractive_index_at_long_wavelengths": 1.72, "electronic_permittivity": 2.97, "refractive_index_at_589_nm": 1.74, "refractive_index_at_589_nm_by_polarisation": {"along a": 1.73, "along b": 1.74, "along c": 1.76}, "birefringence_at_long_wavelengths": 0.022, "birefringence_at_589_nm": 0.023, "abbe_number": 51, "onset_of_direct_absorption_at_1_per_μm_eV": 4.9, "onset_above_band_gap_eV": 0.29, "onset_of_direct_absorption_at_10_per_μm_eV": 5.95, "direct_absorption_at_589_nm_per_μm": 0, "efficiency_of_an_ideal_solar_cell_0.5_μm_thick_by_direct_absorption_percent": 0.0}, "structure": {"cell": {"a": 7.246, "b": 12.814, "c": 13.745, "beta": 90.22}, "sites": [["Ba", "8f", 0.1982, 0.0185, 0.1222], ["Co", "4e", 0, 0.229, 0.25], ["Co", "4e", 0, 0.7728, 0.25], ["Co", "8f", 0.0315, 0.2294, 0.5105], ["Si", "8f", 0.1765, 0.3938, 0.6186], ["Si", "8f", 0.2097, 0.3773, 0.134], ["O", "8f", 0.0043, 0.3185, 0.8668], ["O", "8f", 0.0726, 0.2786, 0.1156], ["O", "8f", 0.0879, 0.4867, 0.1221], ["O", "8f", 0.1238, 0.111, 0.9436], ["O", "8f", 0.1692, 0.1153, 0.2977], ["O", "8f", 0.219, 0.1357, 0.7544], ["O", "8f", 0.2494, 0.1357, 0.489]], "relaxed_in": "r²SCAN+U (U = 2.3 eV on Co)", "starting_structure": "a measured one from the Crystallography Open Database"}, "ground_state": {"method": "r²SCAN+U", "program": "dft", "energy_above_hull_meV_per_atom": 0, "magnetic_order": "ferrimagnetic"}, "notes_on_the_results": {"notes": ["Every transition is moved up by 1.12 eV, which makes the least direct gap 4.65 eV, as in HSE06. The band gap in HSE06 is 4.61 eV, and without a phonon or the flip of a spin nothing is absorbed between the two.", "The transition across r²SCAN+U's least direct gap, at Γ, is forbidden or nearly so: its Kane energy 2|p|²/m is under 0.01 eV. The first transition at that point whose mean Kane energy is 1 eV or more lies 1.29 eV higher.", "Some polarisation reaches 1 per μm at 4.88 eV, and at 5.11 eV all of them do, a spread of 0.24 eV. The first polarisation lies at 25° from a and the last along b, 90° apart. In between, the strongest absorption falls back to 1.0 per μm, at 5.04 eV.", "Up to 12 eV, the mean ε₂, smoothed, has peaks of 0.57 at 5.9 eV and 2.7 at 10.9 eV.", "The remaining notes are on the crystal's structure and ground state.", "Its opposed Co moments are equal, as in an antiferromagnet, and it counts as ferrimagnetic only because no symmetry relates their sites."]}, "run_times": {"this_property": ["HSE06 single point with band energies (48 atoms, 12 k-points, bands at 4 k-points, spin-polarised): 1.8 min on 32 vCPUs (AMD EPYC).", "r²SCAN+U single point with independent-particle optics, 2 runs (48 atoms, 80 k-points, spin-polarised): 4.3 min (1 k-point for the optics, 141 empty bands) and 42 min (199 empty bands) on 16 vCPUs (AMD EPYC).", "Together these used 13 vCPU-hours."]}}